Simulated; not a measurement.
{"formula": "SnSe", "space_group": "Cmcm", "property": "orbital make-up of the electronic states", "method": {"name": "r²SCAN+rVV10, with Löwdin's projections of the states", "program": "our DFT code", "known_error": "In our tests on 61 crystals, our DFT code and VASP agreed within 0.05 eV on a centre and 1 point on a share nine times in ten, but another choice of orbitals often changes a share by 10 to 60% of itself, and typically moves a centre by 0.1 eV, or by 0.3 for an early metal's d and 0.7 for a metal's p."}, "notes": ["Our DFT code projects the states on free atoms' orbitals, made orthogonal by Löwdin's method, and our own script averages over energy, so counts and shares are approximate.", "A shell's centre is the mean energy of the middle 80% of its filled states, over all its element's atoms, and its marks are the means around their 10% and 90% points. Its count includes its share of the bonds, so a formally empty shell has one too.", "Energies are from the valence-band top, and states are counted down to −17 eV. A shell may have gaps between its marks, so its centre is a mean and needn't be a level. Weight in a distant band can pull a mark far out, and the centre too.", "The shares of the highest filled and the lowest empty state are means over any states that are degenerate with them. Those within 0.3 eV can differ, since a flatter band nearby can outweigh that state.", "The rest of the states lies in shells that aren't named, such as most elements' outer s, or in no orbital, as between the atoms.", "These states are calculated without spin–orbit coupling, which would split Se 4p and Sn 5p.", "The remaining notes are on the crystal's structure and ground state.", "A crystal with this formula and space group has been made, but this one began from another, predicted structure, and needn't have the same arrangement of atoms."], "caution": "The crystal's structure or ground state is in some doubt; see the notes after the results.", "structure": {"cell": {"a": 3.854, "b": 11.49, "c": 6.038}, "sites": [["Sn", "4c", 0, 0.1563, 0.25], ["Se", "4c", 0, 0.8217, 0.25]], "relaxed_in": "r²SCAN+rVV10", "starting_structure": "a calculated one from the Materials Project"}, "values": {"filled_shells": {"Sn 5s": {"electrons_per_atom": 1.8, "centre_eV": -6.05, "lower_mark_eV": -9.1, "upper_mark_eV": -1.3}, "Sn 5p": {"electrons_per_atom": 1.8, "centre_eV": null, "lower_mark_eV": null, "upper_mark_eV": -1.2}, "Se 4p": {"electrons_per_atom": 4.5, "centre_eV": -3.02, "lower_mark_eV": -6.4, "upper_mark_eV": -1.1}}, "shares_within_0.3_eV_of_the_valence_band_top_percent": {"Se 4p": 66, "Sn 5s": 19, "Sn 5p": 12, "the rest": 2}, "shares_within_0.3_eV_of_the_conduction_band_bottom_percent": {"Sn 5p": 70, "Se 4p": 18, "Sn 5s": 6, "the rest": 6}, "shares_of_the_highest_filled_state_percent": {"Se 4p": 70, "Sn 5s": 19, "Sn 5p": 9, "the rest": 2}, "shares_of_the_lowest_empty_state_percent": {"Sn 5p": 72, "Se 4p": 16, "Sn 5s": 6, "the rest": 6}}, "ground_state": {"method": "r²SCAN+rVV10", "program": "our DFT code", "energy_above_hull_meV_per_atom": 128, "magnetic_order": "none"}, "notes_on_the_results": {"notes": ["Part of Sn 5p lies far down, among the s bands, which pull its lower mark down to −11.8 eV, and can pull its centre too, which comes out at −3.72 eV, so neither is given as a value.", "The remaining notes are on the crystal's structure and ground state.", "The crystal lies 128 meV per atom above another structure of this formula, one from the Materials Project in space group Pnma.", "In r²SCAN+rVV10, a gap as narrow as this crystal's is often half the real one, or less."]}, "run_times": {"this_property": ["Our DFT code, r²SCAN+rVV10 single point with density of states (4 atoms, 320 k-points, 2,025-point k-mesh for the density of states): 20 s on 16 vCPUs (Intel Xeon)."]}}